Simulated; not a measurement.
{"formula": "YTiP", "space_group": "Pnma", "property": "electric field gradients and quadrupole couplings", "method": {"name": "r²SCAN", "program": "dft", "known_error": "In our tests on 74 crystals, none a known magnet or with a U, 83 quadrupole couplings lay typically 10% from the measured ones, but small ones can be far off, and in four salts with nearly degenerate d orbitals Fe's Mössbauer splittings were mostly 1.6 to 3 times too large."}, "notes": ["The gradients are for atoms at rest. Vzz is the tensor's principal value of largest size. A coupling is the size of eQVzz/h, for the isotope's tabulated quadrupole moment Q (Stone, IAEA, INDC(NDS)-0833, 2021).", "The gradients are those of the magnetic state, whose order, uneven filling of the orbitals or slight distortion can give a site a gradient or an asymmetry that the structure's symmetry forbids. Where it makes a site's atoms differ, the largest is given. An NQR line leaves out the hyperfine field of that order, which would split it.", "The remaining notes are on the crystal's structure and ground state.", "A non-collinear magnetic order, of which none was calculated, may be lower.", "r²SCAN can give a metal moments that are too large, or that the real one lacks, and can choose the wrong order."], "caution": "Some of these results are doubtful; see the notes after them.", "values": {"sites": {"Y": {"Vzz_1e21_V_per_m2": -1.65, "asymmetry": 0.18}, "Ti": {"Vzz_1e21_V_per_m2": -1.31, "asymmetry": 0.52, "Vzz_axis": "towards a neighbouring Ti", "isotope": "49Ti", "quadrupole_coupling_size_MHz": 7.85, "highest_NQR_line_MHz": 1.64}, "P": {"Vzz_1e21_V_per_m2": 1.3, "asymmetry": 0.89}}}, "structure": {"cell": {"a": 7.002, "b": 3.842, "c": 8.483}, "sites": [["Y", "4c", 0.0458, 0.25, 0.1692], ["Ti", "4c", 0.1263, 0.25, 0.5549], ["P", "4c", 0.2604, 0.25, 0.8668]], "relaxed_in": "r²SCAN", "starting_structure": "a calculated one from the Alexandria database"}, "ground_state": {"method": "r²SCAN", "program": "dft", "energy_above_hull_meV_per_atom": 66, "magnetic_order": "antiferromagnetic"}, "notes_on_the_results": {"notes": ["At Y and P, a coarser mesh of k-points may change the gradient by up to a quarter, or by 0.04 × 10²¹ V/m² where it is small.", "Where the asymmetry is near 1, Vzz's sign and axis say little.", "The remaining notes are on the crystal's structure and ground state.", "Another structure of this formula, one from OQMD in space group P4/nmm, lies 46 meV per atom below the crystal.", "In its magnetic order, a distortion strains the crystal by up to 0.5% and shifts atoms by up to 0.02 Å, which is averaged out in the structure that is given.", "The ground state's bands, in r²SCAN, touch or overlap only slightly, and that functional can close a real gap."]}, "run_times": {"this_property": ["r²SCAN single point with electric field gradients, 2 runs (24 atoms, spin-polarised): 1.8 min (200 k-points) and 2.9 min (420 k-points) on 16 vCPUs (Intel Xeon)."]}}